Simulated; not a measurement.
{"material": "amorphous SiO₂/largely crystalline HfO₂ with an oxide layer of 50% P and 50% Zr", "family": "dipole layers between amorphous silica and largely crystalline hafnia", "design": {"dopant": "Zr", "codopant": "P", "share": 50}, "added_cations_1e14_per_cm2": {"P": 3.63, "Zr": 3.63}, "method": "Learned potentials made this structure. NEP89 quenched the two films, and PET-MAD relaxed them, and then, with every mass set to 25 u, melted the middle of the stack at 5000 K, held it at 3200 K for 4.5 ps, cooled it to 1400 K in 9 ps and then to 100 K, and relaxed it. r²SCAN at 500 eV (PAW, Γ point, dipole correction) then relaxed it for up to 12 steps, towards 0.12 eV/Å. Atoms tagged 0 stayed where the potentials put them, and those tagged 2 moved as one body. The undoped stacks' and crystalline oxides' values were calculated beforehand in the DFT code, with the same PAW files. A threshold shift is the vacuum step of a blank, which is the same stack with a layer of HfO₂, less this stack's. In trials with P alone, no chain of bonds joined the silica to the hafnia in 3 of 16 cells. The shift of such a cell is that of two separate faces with the oxide between them, and not of a bonded gate stack.", "check_against_measurements": "This method missed its check: for six elements, differences between mean shifts were 0.32 V off, where 0.25 was allowed and predicting no change gives 0.44. That supports a large change's direction, and not its size. The other quantities are unchecked. No measured shift was compared for P. No measured shift was compared for Zr.", "limits": "There is no silicon channel, gate metal or fixed charge, and the layer was put at the interface by hand. The potentials have no explicit long-range electrostatics. PET-MAD's energies favour large dipoles more than r²SCAN's do, so it probably exaggerates differences between layers. The slab's free faces can set its gap. The melt's height is fixed by an assumed volume for each oxide, which the added thickness mostly repeats.", "note": "This is one small glass. Its step scatters from glass to glass by 0.6 to 1.2 V, depending on the layer, so only the mean of many is a prediction. A state's shares are as the DFT code divides it among the atoms, and another division would give other shares.", "zero_of_the_shifts": "The blank only adds HfO₂ to HfO₂, which should shift nothing, yet its vacuum step lies 0.26 ± 0.05 V from that of the stack with no layer, for an unknown cause. So the zero of these shifts is unsure by about that much, and those from the blank were mostly more negative than the measured ones.", "threshold_shift_of_all_cells_V": {"mean": -0.347, "standard_error": 0.082, "cells": 127, "mean_from_the_stack_with_no_layer": -0.082}, "r2SCAN": {"vacuum_step_hafnia_less_silica_eV": -0.79, "slab_gap_eV": 3.456, "highest_filled_state_shares": {"O": 0.95, "Si": 0.0, "Hf": 0.05, "Zr": 0.0, "P": 0.0}, "lowest_empty_state_shares": {"O": 0.31, "Si": 0.02, "Hf": 0.0, "Zr": 0.66, "P": 0.02}, "threshold_shift_V": -0.44, "largest_force_left_eV_per_angstrom": 0.096, "dopants": {"P": {"effective_coordination_number": 3.97, "oxygen_bond_angstrom": 1.543, "share_of_its_oxygens_on_Si": 0.25, "share_of_its_oxygens_on_Hf": 0.44}, "Zr": {"effective_coordination_number": 5.33, "oxygen_bond_angstrom": 2.092, "share_of_its_oxygens_on_Si": 0.32, "share_of_its_oxygens_on_Hf": 0.5}}, "Si_O_Si_bridges": 42, "oxygens_on_one_Si": 12, "O_O_bonds": 0}, "structure_from_the_learned_potentials": {"cell_angstrom": [10.5, 10.5, 30.0], "elements": "O Si O O Si Si O O O O O Si O Si O Si O O Si O O O O Si Si O Si O Si O Si O O O Si Si O O Si O O O Si O Si O Si Si Si O O O Si Si O O O Si O O O O O O O Si O O O O O O O O O Hf Hf O O O O O O O O Hf O O O O O O O Hf O O O O O O Hf Hf O O O O Hf O Hf Hf O O O Hf Hf O O O O Hf O O O Hf O Hf O O O Hf Hf Hf O Hf O Hf O Hf Hf Hf Hf O O Hf O Zr O O O Zr O O O O O O O O P O O Zr O P Zr O O P P O", "tags": "10000011001001100010110110111100101010111001000100110000111000100000101021221112222212211222121221111221111112211112122111212222222222111122111111111111111111111111111111", "positions_angstrom": [[8.188, 9.553, 9.724], [5.124, 1.172, 6.361], [5.323, 3.706, 8.699], [8.865, 1.651, 6.064], [7.66, 2.62, 6.582], [10.136, 1.412, 7.034], [7.817, 0.657, 15.428], [3.909, 0.45, 10.52], [8.237, 4.099, 6.33], [4.528, 6.225, 8.705], [9.671, 4.425, 12.778], [8.641, 9.618, 8.19], [7.549, 8.554, 5.339], [2.374, 3.12, 14.178], [0.715, 5.377, 17.343], [0.167, 6.698, 8.725], [8.772, 8.165, 7.488], [3.753, 8.69, 9.166], [3.0, 10.037, 9.528], [9.89, 0.076, 7.912], [1.04, 3.573, 10.374], [5.079, 1.544, 12.672], [0.75, 8.021, 7.928], [9.602, 7.91, 11.528], [0.663, 10.393, 11.188], [2.434, 0.303, 8.224], [7.109, 8.824, 10.702], [7.983, 7.846, 11.627], [2.216, 4.241, 11.281], [3.409, 4.395, 10.189], [5.025, 7.752, 8.749], [9.002, 6.321, 5.52], [6.169, 1.766, 10.401], [10.246, 2.674, 8.062], [8.664, 1.697, 14.584], [6.013, 2.256, 8.895], [9.916, 9.499, 11.55], [3.163, 4.462, 7.301], [10.377, 2.644, 9.762], [1.744, 5.535, 12.088], [6.192, 9.89, 11.504], [3.552, 1.296, 5.98], [1.809, 5.321, 6.999], [1.4, 0.203, 12.631], [9.44, 5.14, 6.548], [1.423, 5.681, 8.552], [2.34, 0.419, 6.614], [8.57, 3.569, 12.036], [8.935, 7.883, 5.88], [7.305, 10.165, 7.466], [1.738, 9.54, 10.386], [8.021, 2.284, 13.122], [4.047, 4.688, 8.693], [1.264, 8.144, 6.379], [5.156, 1.198, 7.998], [0.493, 4.634, 6.279], [6.158, 7.864, 9.854], [5.296, 0.724, 11.305], [0.252, 1.172, 10.33], [9.471, 5.82, 8.026], [0.996, 1.225, 6.209], [10.416, 8.448, 5.476], [7.099, 4.24, 11.928], [2.024, 6.709, 6.133], [6.22, 2.295, 5.87], [6.49, 9.203, 6.418], [7.465, 2.416, 8.187], [5.609, 8.139, 7.273], [10.187, 7.158, 10.193], [2.268, 9.375, 6.092], [9.012, 3.043, 10.564], [5.518, 10.246, 5.683], [4.403, 5.028, 24.611], [1.271, 10.038, 18.826], [6.887, 10.277, 22.844], [8.362, 3.277, 24.23], [5.147, 8.732, 18.932], [6.194, 8.469, 21.013], [8.973, 3.046, 15.367], [1.637, 3.274, 22.845], [4.405, 8.526, 24.608], [6.884, 3.278, 22.848], [9.61, 3.286, 22.643], [4.405, 1.527, 24.608], [6.632, 3.585, 18.913], [5.772, 5.028, 23.138], [4.362, 10.279, 22.651], [4.065, 0.22, 19.275], [0.445, 7.964, 17.089], [1.637, 6.774, 22.847], [1.963, 1.522, 24.658], [9.657, 1.529, 24.597], [1.124, 3.192, 19.386], [0.524, 5.024, 23.13], [1.633, 6.662, 15.279], [7.217, 8.528, 24.659], [1.962, 5.022, 24.66], [3.02, 1.588, 21.202], [6.144, 5.028, 20.992], [6.349, 1.564, 21.159], [2.376, 10.306, 20.695], [0.527, 8.523, 23.128], [4.359, 6.779, 22.652], [6.013, 6.776, 19.002], [1.075, 6.834, 19.348], [6.244, 8.957, 17.152], [10.209, 8.463, 19.257], [2.725, 3.274, 12.589], [2.119, 9.687, 17.033], [0.527, 1.523, 23.127], [7.218, 1.526, 24.658], [3.518, 5.193, 20.068], [0.615, 0.967, 20.835], [7.244, 0.036, 17.316], [7.455, 3.27, 20.653], [1.963, 8.525, 24.658], [10.212, 7.363, 12.873], [6.886, 6.777, 22.848], [1.64, 10.274, 22.842], [10.351, 1.5, 19.032], [0.446, 1.7, 17.055], [8.713, 4.925, 20.655], [9.656, 5.029, 24.604], [2.587, 3.384, 20.656], [9.657, 8.526, 24.599], [8.363, 6.775, 24.232], [4.357, 3.282, 22.653], [9.61, 6.778, 22.643], [7.215, 5.027, 24.661], [3.108, 3.273, 24.237], [8.364, 10.275, 24.228], [5.774, 1.526, 23.136], [9.613, 10.278, 22.643], [3.11, 10.273, 24.234], [8.651, 1.648, 20.179], [10.431, 3.488, 16.555], [0.962, 8.595, 21.057], [2.39, 6.85, 20.781], [3.109, 6.773, 24.237], [5.775, 8.527, 23.136], [7.658, 10.419, 20.81], [1.11, 5.024, 21.106], [8.71, 8.634, 20.623], [10.332, 5.085, 19.412], [3.929, 2.755, 18.861], [7.536, 6.813, 20.511], [4.88, 4.867, 16.76], [9.05, 6.767, 19.009], [3.58, 3.304, 15.269], [5.971, 3.235, 13.179], [1.138, 3.964, 14.743], [6.064, 3.136, 15.243], [3.133, 0.964, 17.159], [6.59, 10.189, 19.234], [2.007, 1.57, 14.5], [4.98, 4.9, 14.084], [10.077, 0.947, 14.085], [9.801, 6.101, 15.531], [4.211, 1.361, 18.208], [3.554, 8.592, 17.568], [5.577, 1.331, 17.528], [5.228, 4.882, 18.916], [9.131, 10.219, 18.376], [0.526, 6.596, 16.337], [0.451, 5.754, 13.642], [1.313, 9.819, 15.047], [3.486, 8.436, 20.308], [1.035, 0.455, 14.107], [4.903, 4.149, 15.44], [9.46, 3.536, 18.306]]}, "structure_after_r2SCAN": {"cell_angstrom": [10.5, 10.5, 30.0], "elements": "O Si O O Si Si O O O O O Si O Si O Si O O Si O O O O Si Si O Si O Si O Si O O O Si Si O O Si O O O Si O Si O Si Si Si O O O Si Si O O O Si O O O O O O O Si O O O O O O O O O Hf Hf O O O O O O O O Hf O O O O O O O Hf O O O O O O Hf Hf O O O O Hf O Hf Hf O O O Hf Hf O O O O Hf O O O Hf O Hf O O O Hf Hf Hf O Hf O Hf O Hf Hf Hf Hf O O Hf O Zr O O O Zr O O O O O O O O P O O Zr O P Zr O O P P O", "tags": "10000011001001100010110110111100101010111001000100110000111000100000101021221112222212211222121221111221111112211112122111212222222222111122111111111111111111111111111111", "positions_angstrom": [[8.19, 9.552, 9.722], [5.124, 1.172, 6.361], [5.323, 3.706, 8.699], [8.865, 1.651, 6.064], [7.66, 2.62, 6.582], [10.136, 1.412, 7.034], [7.924, 0.608, 15.19], [3.87, 0.437, 10.519], [8.237, 4.099, 6.33], [4.528, 6.225, 8.705], [9.656, 4.445, 12.644], [8.641, 9.618, 8.19], [7.549, 8.554, 5.339], [2.447, 3.098, 14.092], [0.822, 5.303, 17.152], [0.167, 6.698, 8.725], [8.772, 8.165, 7.488], [3.753, 8.69, 9.166], [2.978, 10.019, 9.523], [9.89, 0.076, 7.912], [1.071, 3.532, 10.354], [5.055, 1.492, 12.677], [0.75, 8.021, 7.928], [9.596, 7.923, 11.524], [0.654, 10.373, 11.13], [2.434, 0.303, 8.224], [7.11, 8.809, 10.692], [7.98, 7.848, 11.636], [2.242, 4.224, 11.238], [3.434, 4.373, 10.167], [5.025, 7.752, 8.749], [9.002, 6.321, 5.52], [6.121, 1.775, 10.413], [10.246, 2.674, 8.062], [8.703, 1.727, 14.396], [6.013, 2.256, 8.895], [9.903, 9.515, 11.555], [3.163, 4.462, 7.301], [10.395, 2.631, 9.737], [1.77, 5.537, 11.997], [6.171, 9.872, 11.463], [3.552, 1.296, 5.98], [1.809, 5.321, 6.999], [1.48, 0.217, 12.506], [9.44, 5.14, 6.548], [1.423, 5.681, 8.552], [2.34, 0.419, 6.614], [8.551, 3.585, 11.92], [8.935, 7.883, 5.88], [7.305, 10.165, 7.466], [1.689, 9.486, 10.313], [8.024, 2.296, 12.952], [4.047, 4.688, 8.693], [1.264, 8.144, 6.379], [5.156, 1.198, 7.998], [0.493, 4.634, 6.279], [6.18, 7.845, 9.828], [5.26, 0.695, 11.305], [0.24, 1.154, 10.287], [9.471, 5.82, 8.026], [0.996, 1.225, 6.209], [10.416, 8.448, 5.476], [7.094, 4.269, 11.777], [2.024, 6.709, 6.133], [6.22, 2.295, 5.87], [6.49, 9.203, 6.418], [7.465, 2.416, 8.187], [5.609, 8.139, 7.273], [10.165, 7.172, 10.179], [2.268, 9.375, 6.092], [9.013, 3.054, 10.463], [5.518, 10.246, 5.683], [4.462, 4.955, 24.338], [1.365, 10.004, 18.601], [6.947, 10.204, 22.57], [8.422, 3.205, 23.957], [5.253, 8.656, 18.655], [6.29, 8.426, 20.759], [8.954, 3.069, 15.21], [1.697, 3.201, 22.572], [4.464, 8.453, 24.335], [6.944, 3.206, 22.575], [9.669, 3.213, 22.37], [4.465, 1.454, 24.335], [6.739, 3.513, 18.658], [5.832, 4.955, 22.865], [4.422, 10.206, 22.378], [4.179, 0.165, 19.027], [0.547, 7.908, 16.897], [1.697, 6.701, 22.574], [2.022, 1.449, 24.385], [9.717, 1.457, 24.324], [1.234, 3.12, 19.093], [0.583, 4.952, 22.857], [1.709, 6.58, 15.104], [7.276, 8.456, 24.386], [2.021, 4.949, 24.387], [3.124, 1.52, 20.943], [6.218, 4.938, 20.728], [6.434, 1.493, 20.888], [2.497, 10.242, 20.455], [0.586, 8.45, 22.854], [4.418, 6.707, 22.379], [6.129, 6.722, 18.774], [1.171, 6.763, 19.113], [6.344, 8.866, 16.872], [10.311, 8.404, 19.023], [2.817, 3.276, 12.509], [2.2, 9.683, 16.813], [0.587, 1.451, 22.854], [7.277, 1.454, 24.385], [3.604, 5.126, 19.828], [0.716, 0.938, 20.6], [7.343, -0.065, 17.056], [7.558, 3.191, 20.394], [2.022, 8.453, 24.385], [10.246, 7.379, 12.848], [6.946, 6.704, 22.575], [1.699, 10.202, 22.568], [10.438, 1.419, 18.807], [0.478, 1.652, 16.798], [8.797, 4.87, 20.433], [9.715, 4.957, 24.331], [2.669, 3.305, 20.391], [9.717, 8.453, 24.326], [8.423, 6.703, 23.958], [4.417, 3.21, 22.38], [9.67, 6.706, 22.369], [7.275, 4.954, 24.388], [3.167, 3.2, 23.964], [8.423, 10.203, 23.955], [5.834, 1.454, 22.863], [9.673, 10.205, 22.369], [3.169, 10.201, 23.961], [8.731, 1.553, 19.918], [10.449, 3.449, 16.378], [1.058, 8.54, 20.798], [2.492, 6.778, 20.533], [3.169, 6.7, 23.964], [5.835, 8.455, 22.863], [7.714, 10.336, 20.564], [1.202, 4.943, 20.849], [8.802, 8.569, 20.37], [10.417, 5.026, 19.202], [4.061, 2.703, 18.617], [7.643, 6.759, 20.264], [5.013, 4.929, 16.566], [9.151, 6.7, 18.777], [3.617, 3.377, 15.191], [5.915, 3.266, 12.969], [1.145, 3.885, 14.569], [6.1, 3.163, 15.022], [3.223, 0.947, 16.935], [6.688, 10.108, 18.959], [2.158, 1.526, 14.384], [4.98, 4.926, 13.902], [10.184, 1.102, 13.888], [9.86, 6.063, 15.408], [4.331, 1.306, 17.966], [3.639, 8.588, 17.299], [5.684, 1.254, 17.263], [5.337, 4.819, 18.714], [9.243, 10.126, 18.108], [0.618, 6.535, 16.176], [0.46, 5.722, 13.526], [1.27, 9.82, 14.882], [3.579, 8.359, 20.03], [1.096, 0.497, 13.972], [4.966, 4.193, 15.266], [9.519, 3.472, 18.134]]}, "run_times": ["melt and quench of 2 cells with the learned potential PET-MAD, 64 runs (170 atoms): 2,089 to 5,265 s each on 4 vCPUs (AMD EPYC, Intel Xeon).", "r²SCAN relaxation, 128 runs (170 atoms): 126 to 1,198 s each on 16 vCPUs (AMD EPYC, Intel Xeon).", "HSE06 single point, 4 runs (170 atoms): 763 to 935 s each on 16 vCPUs (Intel Xeon)."]}